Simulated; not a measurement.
{"formula": "Ti2Cr2C3", "space_group": "C2/m", "property": "magnetic ground state among collinear orders", "method": {"name": "r²SCAN", "program": "dft", "known_error": "On metals of V to Ni other than oxides and halides in our tests, it told rightly whether a magnet has a net moment or is an antiferromagnet in 82 of 96, made strong magnets' net moments 14% too large on average, and gave moments to 13 of 22 that have no magnetic order. Its competing phases and elements may have used one too. Put on one zero, their energies agreed within 0.13 meV per atom in nine of ten, but about one magnetic run in fifty ended in another state."}, "notes": ["The moments are spins alone, and a site's is that within a sphere whose radius is about 0.4 of its atom's shortest bond.", "A label such as C2 counts that element's sites, in the structure's order.", "r²SCAN puts the magnetic metals Cr, Fe and Co too low in energy beside many of their compounds, so one that has been made can seem unstable, most of all where that element is among its competing phases.", "r²SCAN can give a metal moments that are too large, or that the real one lacks, and can choose the wrong order."], "caution": "Some of these results are doubtful; see the notes after them.", "structure": {"cell": {"a": 10.034, "b": 2.995, "c": 5.098, "beta": 106.27}, "sites": [["Ti", "4i", 0.382, 0, 0.1383], ["Cr", "4i", 0.1477, 0, 0.3466], ["C", "2a", 0, 0, 0], ["C", "4i", 0.2438, 0, 0.7428]], "relaxed_in": "r²SCAN", "starting_structure": "a calculated one, made by putting other elements into a structure from the Materials Project or the Crystallography Open Database and relaxing it with the learned potential PET-OMat"}, "values": {"magnetic_order": "antiferromagnetic", "kind_of_order_is_decided_in_this_method": true, "net_moment_μB_per_formula_unit": 0.0, "site_moments_μB": {"Cr": [1.11, -1.11], "C2": [0.04, -0.04]}, "list_of_orders": [{"order": "the ground state's order (spins opposed in half of the Cr–Cr pairs at 2.63 Å, all at 3.84 Å, all at 3.89 Å and 2/5 at 6.75 Å)", "energy_meV_per_magnetic_atom": -23}, {"order": "spins opposed in all of the Cr–Cr pairs at 2.63 Å, none at 3.84 Å, all at 3.89 Å and 4/5 at 6.75 Å", "energy_meV_per_magnetic_atom": -1.3}, {"order": "spins opposed in half of the Cr–Cr pairs at 2.63 Å, none at 3.84 Å, none at 3.89 Å and 2/5 at 6.75 Å (0.7 μB on Cr)", "energy_meV_per_magnetic_atom": -0.2}, {"order": "parallel spins (0.8 μB on Cr)", "energy_meV_per_magnetic_atom": 0}]}, "ground_state": {"method": "r²SCAN", "program": "dft", "energy_above_hull_meV_per_atom": 27}, "notes_on_the_results": {"notes": ["By their coarse meshes of k-points, the list's energies can be several meV off.", "Spins are opposed in half of the Cr–Cr pairs at 2.67 Å and in all at 2.99 Å.", "This is the lowest state found from 20 collinear starts. The list's distances and energies, per Cr, are from rougher runs with fewer k-points, on the structure relaxed from parallel spins. With the two compared states relaxed and with the full k-points, this state lies 30 meV per Cr below parallel spins. The list leaves out further states, from 0.0 up.", "In its magnetic order, a distortion strains the crystal by up to 0.2%, which is averaged out in the structure that is given."]}}